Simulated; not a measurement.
{"material": "P-62m TaN(10-11) on Fd-3m YIr₂(100)", "family": "joints between two conductors", "design": {"substrate": "YIr2", "film": "TaN", "fit": 1}, "method": "One abrupt interface between two stoichiometric slabs in vacuum, at 0 K, with the film strained to the substrate. Indices are on the axes of each space group's standard setting. Each crystal was relaxed beforehand in r²SCAN+rVV10 in VASP. The learned potential PET-MAD ranked its faces and endings, and with D3 chose the arrangement, and but for magnetic metals and some other magnets set the film's thinning and inner displacements and each slab's far face, which DFT holds as they are. r²SCAN+rVV10 in our DFT code (PAW, 480 eV, dipole correction) relaxed up to 6 Å on each side of the interface, and the same atoms of each slab alone, for up to three pairs of endings. The values are those of the pair with the highest work of separation less the cost of its two cuts, which is the potential's less what the bare slabs gain in DFT.", "check_against_measurements": {"summary": "The works were compared with published values for 30 pairs. The 6 pairs of solid elements, whose values rest on estimated surface energies, were 0.27 J/m² off (root mean square), but the 24 of a metal on a carbide, nitride or boride, mostly measured as liquid drops and then raised by 28% (the median by which the solid metals' calculated surface energies exceed their liquids' measured surface tensions), were 1.3 J/m² too high on average, and their differences hardly beat predicting none (1.15 against 1.26 J/m²). The work functions of 41 faces, nearly all of elements, were 0.31 eV off, and 0.11 eV too low on average. Works between other compounds, and the distance, are unchecked. About a fifth of the library was added after this comparison: most of its magnets, ordered alloys and semimetals, every crystal of over 24 atoms, and those with Pr, Nd or a noble gas.", "properties": {"work of separation": {"bar": "missed, with an error in a change of 1.18 J/m², against a bar of 0.45 and 1.44 for predicting no change", "least_change_taken_as_resolved": "1.45 J/m²"}, "contact potential": {"bar": "missed, with an error in a change of 0.41 eV, against a bar of 0.30 and 0.82 for predicting no change", "least_change_taken_as_resolved": "0.45 eV"}}}, "warnings": ["Nothing tests how far the two crystals would react in time, or whether this interface could be grown. Other faces, endings or oxygen contents can give very different values."], "caution": "Some of these results are doubtful; see the notes after them.", "substrate": {"formula": "YIr2", "space_group": "Fd-3m", "lattice_lengths_A": [7.514, 7.514, 7.514], "face": "(100)", "cells_in_the_ending": 1, "outer_planes_before_relaxing": "Ir, Y at 0.9 Å, Ir₂ at 1.9 Å, Y at 2.8 Å (the cut goes through a plane of Ir₂, and leaves it partly filled, with Ir)", "on_the_relaxed_bare_face": "each element's outermost atom lies at a depth of 0.0 Å for Ir and 0.5 Å for Y", "bare_work_function_eV": 3.81}, "film": {"formula": "TaN", "space_group": "P-62m", "lattice_lengths_A": [5.193, 5.193, 2.905], "face": "(10-11)", "cells_in_the_ending": 1, "outer_planes_before_relaxing": "N, Ta at 0.6 Å, TaN at 1.0 Å, Ta at 1.4 Å", "on_the_relaxed_bare_face": "each element's outermost atom lies at a depth of 0.0 Å for N and 0.6 Å for Ta", "note": "The lattice lengths are the unstrained crystal's, and the bare levels the strained film's.", "bare_work_function_eV": 4.07}, "fit": "2 cells of TaN(10-11) on 2 of YIr₂(100), with [1-210] along [011], in 56.5 Å² and 102 atoms; the film is strained by +2.3% and −0.8% in the plane and −0.2% along its normal", "values": {"work_of_separation_J_per_m2": 3.75, "shortest_distance_across_A": 2.18, "contact_potential_eV": 0.26}, "standard_errors": {}, "definitions": {"work_of_separation_J_per_m2": "The energy to part the interface into two relaxed slabs, with the film still strained.", "shortest_distance_across_A": "The shortest distance between an atom of the substrate and one of the film.", "contact_potential_eV": "The film's work function less the substrate's, on the bare faces that join."}, "search": ["the learned potential PET-MAD, with D3's dispersion, relaxed 32 placings of 3 pairs of endings, and has a work of separation of 3.90 J/m² for this one", "YIr₂ ends, before relaxing and in one cell of its face, in Ir, Y at 0.9 Å, Ir₂ at 1.9 Å, Y at 2.8 Å (the cut goes through a plane of Ir₂, and leaves it partly filled, with Ir)", "TaN ends, before relaxing and in one cell of its face, in N, Ta at 0.6 Å, TaN at 1.0 Å, Ta at 1.4 Å"], "other_endings": ["in the same DFT with YIr₂ ending in Ir₂, Y at 0.9 Å, Ir₂ at 1.9 Å, Y at 2.8 Å, which ranks 0.14 J/m² behind: contact potential −0.63 eV and work of separation 3.37 J/m², with a bare work function of 4.71 eV for YIr₂ and N–Ir nearest across (its joined cell's furthest atom, of N, moved 0.36 Å)", "in the same DFT with YIr₂ ending in Y, Ir₂ at 0.9 Å, Y at 1.9 Å, Ir₂ at 2.8 Å, which ranks 0.59 J/m² behind: contact potential +0.81 eV and work of separation 2.94 J/m², with a bare work function of 3.27 eV for YIr₂ and N–Ir nearest across (its joined cell's furthest atom, of Ir, moved 1.21 Å; less sure, for a rearranged joined cell)"], "bonding": "shortest distance across 2.18 Å (N–Ir, the film's atom first); contacts within 1.17 times their covalent radii and 0.7 Å of both atoms' shortest: N–Ir 1.8 per nm² at 2.18 Å, N–Y 7.1 per nm² at 2.21–2.85 Å, Ta–Ir 14.2 per nm² at 2.54–3.28 Å, Ta–Y 1.8 per nm² at 2.97 Å", "structure": {"cell_A": [[5.313, 0.0, 0.0], [0.0, 10.626, 0.0], [0.0, 0.0, 38.4]], "symbols": "Ir Y Ir Ir Y Ir Ir Y Ir Ir Y Ir Ir Y Ir Ir Y Ir Ir Y Ir Ir Y Ir Ir Y Ir Ir Y Ir Ir Y Ir Ir Y Ir Ir Y Ir Ir Y Ir N Ta Ta N Ta N N Ta Ta N Ta N N Ta Ta N Ta N N Ta Ta N Ta N N Ta Ta N Ta N N Ta Ta N Ta N N Ta Ta N Ta N N Ta Ta N Ta N N Ta Ta N Ta N N Ta Ta N Ta N", "substrate_atoms": 42, "positions_from_the_learned_potential_A": [[2.66, 1.01, 6.76], [0.0, 10.52, 7.31], [1.37, 2.6, 8.31], [3.95, 2.6, 8.31], [2.66, 10.52, 9.24], [0.01, 4.0, 10.11], [0.0, 1.31, 10.12], [2.66, 2.62, 11.09], [3.98, -0.0, 12.03], [1.33, -0.0, 12.03], [-0.0, 2.66, 12.97], [2.67, 1.33, 13.92], [2.62, 3.97, 13.97], [0.02, 0.03, 14.83], [1.27, 2.56, 15.85], [3.96, 2.66, 15.86], [2.72, 0.06, 16.68], [0.01, 4.12, 17.56], [5.02, 1.49, 18.05], [2.36, 2.72, 18.61], [3.87, 5.31, 19.32], [2.66, 6.32, 6.76], [0.0, 5.2, 7.31], [1.37, 7.91, 8.31], [3.95, 7.92, 8.31], [2.66, 5.21, 9.24], [0.01, 9.31, 10.11], [0.0, 6.63, 10.12], [2.66, 7.93, 11.09], [3.98, 5.31, 12.03], [1.33, 5.31, 12.03], [-0.0, 7.97, 12.97], [2.65, 6.64, 13.91], [2.68, 9.29, 13.88], [5.3, 5.32, 14.82], [1.4, 8.05, 15.82], [4.03, 7.96, 15.75], [2.62, 5.37, 16.67], [0.04, 9.45, 17.52], [0.06, 6.68, 17.6], [2.95, 8.1, 18.62], [1.41, 10.58, 19.3], [4.69, 9.31, 31.64], [3.75, 0.32, 31.05], [1.01, 2.54, 30.77], [4.32, 2.36, 30.88], [1.06, 9.67, 30.42], [2.05, 1.0, 29.88], [4.74, 0.15, 29.28], [3.69, 1.97, 28.76], [3.67, 9.29, 28.38], [1.62, 9.33, 28.37], [1.04, 0.73, 27.97], [2.09, 2.55, 27.42], [4.74, 1.72, 26.88], [1.04, 8.86, 26.33], [3.68, 0.27, 25.93], [1.62, 0.27, 25.93], [1.04, 2.31, 25.52], [4.73, 9.45, 24.99], [4.75, 3.3, 24.44], [1.02, 10.44, 23.9], [3.67, 1.84, 23.49], [1.62, 1.85, 23.49], [3.67, 9.21, 23.09], [4.72, 0.39, 22.52], [2.05, 10.19, 22.07], [0.96, 1.46, 21.45], [3.69, 3.44, 21.16], [4.17, 8.73, 20.99], [3.63, 0.16, 20.58], [4.51, 1.96, 20.06], [2.04, 3.99, 31.64], [1.09, 5.63, 31.05], [3.66, 7.85, 30.77], [1.66, 7.68, 30.88], [3.71, 4.36, 30.42], [4.71, 6.32, 29.88], [2.08, 5.47, 29.28], [1.04, 7.28, 28.76], [1.01, 3.98, 28.38], [4.27, 4.01, 28.37], [3.7, 6.05, 27.97], [4.75, 7.87, 27.42], [2.09, 7.03, 26.88], [3.7, 3.55, 26.33], [1.02, 5.59, 25.93], [4.27, 5.59, 25.93], [3.69, 7.62, 25.53], [2.09, 4.14, 24.99], [2.07, 8.6, 24.44], [3.71, 5.12, 23.9], [1.01, 7.14, 23.51], [4.28, 7.17, 23.52], [1.06, 3.88, 23.07], [2.09, 5.68, 22.54], [4.82, 4.91, 22.05], [3.59, 6.76, 21.5], [0.88, 8.78, 21.1], [1.64, 3.4, 20.99], [1.02, 5.42, 20.51], [1.84, 7.24, 20.38]], "relaxed_positions_A": [[2.66, 1.01, 6.76], [0.0, 10.52, 7.31], [1.37, 2.6, 8.31], [3.95, 2.6, 8.31], [2.66, 10.52, 9.24], [0.01, 4.0, 10.11], [0.0, 1.31, 10.12], [2.66, 2.62, 11.09], [3.98, 0.0, 12.03], [1.33, 0.0, 12.03], [0.0, 2.66, 12.97], [2.67, 1.34, 13.9], [2.63, 3.99, 13.96], [0.05, 0.02, 14.84], [1.28, 2.53, 15.85], [3.97, 2.7, 15.84], [2.77, 0.07, 16.69], [0.02, 4.14, 17.55], [5.04, 1.55, 18.02], [2.36, 2.73, 18.61], [3.87, 5.29, 19.34], [2.66, 6.32, 6.76], [0.0, 5.2, 7.31], [1.37, 7.91, 8.31], [3.95, 7.92, 8.31], [2.66, 5.21, 9.24], [0.01, 9.31, 10.11], [0.0, 6.63, 10.12], [2.66, 7.93, 11.09], [3.98, 5.31, 12.03], [1.33, 5.31, 12.03], [0.0, 7.97, 12.97], [2.65, 6.65, 13.91], [2.68, 9.31, 13.9], [5.3, 5.31, 14.84], [1.39, 8.03, 15.8], [4.04, 7.93, 15.75], [2.6, 5.37, 16.68], [0.08, 9.41, 17.55], [0.06, 6.71, 17.66], [2.92, 8.09, 18.6], [1.39, 10.59, 19.32], [4.64, 9.34, 31.67], [3.69, 0.35, 31.07], [0.95, 2.57, 30.8], [4.27, 2.39, 30.9], [1.01, 9.7, 30.44], [2.0, 1.03, 29.91], [4.69, 0.18, 29.31], [3.64, 2.0, 28.79], [3.61, 9.32, 28.4], [1.57, 9.35, 28.4], [0.99, 0.76, 28.0], [2.04, 2.58, 27.44], [4.69, 1.75, 26.9], [0.99, 8.89, 26.36], [3.63, 0.3, 25.96], [1.57, 0.3, 25.96], [0.99, 2.34, 25.55], [4.68, 9.47, 25.02], [4.7, 3.33, 24.49], [0.97, 10.47, 23.92], [3.63, 1.86, 23.53], [1.57, 1.88, 23.52], [3.62, 9.24, 23.12], [4.68, 0.41, 22.56], [2.01, 10.21, 22.12], [0.92, 1.48, 21.46], [3.67, 3.45, 21.19], [4.15, 8.76, 21.08], [3.57, 0.18, 20.62], [4.49, 1.94, 20.09], [1.99, 4.02, 31.67], [1.04, 5.66, 31.07], [3.61, 7.88, 30.8], [1.61, 7.71, 30.9], [3.66, 4.39, 30.44], [4.66, 6.35, 29.91], [2.03, 5.49, 29.31], [0.99, 7.31, 28.79], [0.96, 4.01, 28.4], [4.22, 4.04, 28.4], [3.65, 6.08, 28.0], [4.69, 7.9, 27.44], [2.04, 7.06, 26.9], [3.65, 3.58, 26.36], [0.97, 5.62, 25.96], [4.22, 5.62, 25.96], [3.64, 7.66, 25.56], [2.03, 4.16, 25.01], [2.02, 8.65, 24.49], [3.66, 5.16, 23.93], [0.97, 7.17, 23.55], [4.23, 7.2, 23.55], [1.0, 3.92, 23.1], [2.04, 5.72, 22.57], [4.74, 4.92, 22.1], [3.58, 6.78, 21.51], [0.88, 8.77, 21.14], [1.6, 3.43, 21.04], [1.0, 5.48, 20.55], [1.89, 7.26, 20.38]], "largest_force_eV_per_A": 0.041}, "notes_on_the_results": {"warnings": ["The joined cell has rearranged, moving an atom of Ir in YIr₂ by 2.8 Å, and another search could end elsewhere.", "Alone, the slab of YIr₂ has rearranged, moving an atom of Ir by 2.4 Å, much as in the joined cell. Its bare levels are that slab's, and the work is measured against it."]}, "run_times": ["structure search with the learned potential PET-MAD and D3 (102 atoms): 153 s on 16 vCPUs (Intel Xeon).", "r²SCAN+rVV10 relaxation of a slab in our DFT code, 7 runs (42 to 102 atoms): 71 to 976 s each on 16 vCPUs (Intel Xeon).", "r²SCAN+rVV10 single point of a slab in our DFT code, 7 runs (42 to 102 atoms): 37 to 344 s each on 16 vCPUs (AMD EPYC, Intel Xeon)."]}